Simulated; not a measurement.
{"material": "Au₂Ga on ZnTe(001)", "family": "metallic compounds on III–V and II–VI semiconductors", "design": {"semiconductor": "ZnTe", "face": "(001)", "contact": "Au2Ga"}, "name": "Au₂Ga on ZnTe(001)", "semiconductor": "ZnTe", "semiconductor_face": "(001)", "contact": "Au2Ga", "contact_structure": "relaxed from COD 1510410", "contact_space_group": "Cmc2_1", "spin": "none, so any magnetic order is left out", "terminating_element": null, "segregated_element": null, "method": "Periodic cells of alternating semiconductor and contact, each with two interfaces and its own orientation of the contact, which takes the strain. The learned potential PET-MAD chose each cell's endings and arrangement. Our DFT code then relaxed all but the semiconductor's middle in r²SCAN (PAW, 480 eV). A barrier joins r²SCAN's Fermi level to the bulk's HSE06 band edges through the electrostatic potential in that middle, with spin–orbit coupling in the valence edge. It and the interface energy are means of the cell's two interfaces. The interface energy is against the bulk semiconductor and the strained contact, whose strain energy is the learned potential's, at the chemical potentials given, and against the pure element for any added atoms. A relaxation has settled once its forces are under 0.12 eV/Å and the next step promises under 0.03 eV, or once they are under 0.35 eV/Å and two steps have gained under 0.03 eV.", "check_against_measurements": {"summary": "This method failed its comparison with measurements on such contacts. Against 47 published barriers of cleanly laid contacts on III–V crystals, nearly all pure metals and two on an antimony-covered face, it was 0.30 eV off (root mean square), and 0.19 eV too low on average. The difference between two contacts on one crystal was 0.22 eV off, which is worse than the 0.17 eV of predicting none, though the difference between two semiconductors under one metal did beat that. These compounds, the ordered alloys and interface energies are unchecked. So these values are this method's, and aren't known to be a real contact's.", "properties": {}}, "notes": ["with one cell, the barrier is that of the arrangement found, and another search could give a different one", "every interface is clean and at 0 K; the search lets the outer 3 to 4 Å of each crystal mix, which for a reactive metal can take up most or all of the contact, as that may be only 11 Å thick", "the search is short and can miss the lowest arrangement, and the barriers have no image lowering or band bending", "the k-mesh is shifted to leave out the zone's centre, so states at a band's very edge aren't sampled; a negative barrier means that the Fermi level lies in the band, and its size is rough", "VASP supplied the band edges' small steps from the k-mesh to the true extrema, and the spin–orbit shift", "the comparison with measurements above has no II–VI crystal; in a separate one, electron barriers on ZnS, ZnTe and CdTe were nearly 0.4 eV too low"], "caution": "Some of these results are doubtful; see the notes after them.", "electron_barrier_eV": 1.23, "hole_barrier_eV": 0.73, "hse06_band_gap_eV": 1.96, "interface_energy_J_per_m2": 0.43, "values_are": "means over the cells", "cells_without_a_result": 0, "barrier_standard_error_eV": 0.14, "barrier_standard_error_is": "from the 0.14 eV by which such a contact's cells usually scatter", "chemical_potentials_against_the_elements_eV": {"Zn": -0.57, "Te": -0.57, "Au": -0.1, "Ga": -0.21}, "cells": [{"contact_face": "(010)", "contact_strains_percent": [1.6, -0.5], "area_angstrom2": 93.5, "formula": "Au40Ga24Te45Zn40", "electron_barrier_eV": 1.23, "hole_barrier_eV": 0.73, "interface_energy_J_per_m2": 0.43, "rough_electron_barriers_at_the_semiconductors_upper_and_lower_faces_from_the_field_in_its_middle_eV": [1.28, 1.17], "k_mesh": [4, 4, 1], "largest_force_eV_per_angstrom": 0.055, "relaxation_settled": true, "thickest_mixed_layer_angstrom": 0.0, "contact_atoms": 64, "contact_atoms_over_3.6_angstrom_from_the_semiconductors": 51, "structure_from_the_learned_potential": {"lattice_angstrom": [[4.324, 8.647, 0.0], [-8.647, 4.324, 0.0], [1.362, 2.805, 39.602]], "species": ["Au", "Au", "Au", "Ga", "Ga", "Au", "Ga", "Au", "Au", "Au", "Ga", "Au", "Au", "Ga", "Au", "Ga", "Au", "Au", "Ga", "Ga", "Te", "Te", "Te", "Te", "Te", "Zn", "Zn", "Zn", "Zn", "Zn", "Te", "Te", "Te", "Te", "Te", "Zn", "Zn", "Zn", "Zn", "Zn", "Te", "Te", "Te", "Te", "Te", "Zn", "Zn", "Zn", "Zn", "Zn", "Te", "Te", "Te", "Te", "Te", "Zn", "Zn", "Zn", "Zn", "Zn", "Te", "Te", "Te", "Te", "Te", "Zn", "Zn", "Zn", "Zn", "Zn", "Te", "Te", "Te", "Te", "Te", "Zn", "Zn", "Zn", "Zn", "Zn", "Te", "Te", "Te", "Te", "Te", "Zn", "Zn", "Zn", "Zn", "Zn", "Te", "Te", "Te", "Te", "Te", "Zn", "Zn", "Zn", "Zn", "Zn", "Te", "Te", "Te", "Te", "Te", "Ga", "Ga", "Au", "Au", "Ga", "Au", "Au", "Ga", "Au", "Au", "Ga", "Au", "Au", "Ga", "Ga", "Ga", "Au", "Au", "Au", "Au", "Au", "Au", "Au", "Au", "Au", "Au", "Au", "Au", "Ga", "Ga", "Ga", "Ga", "Ga", "Ga", "Ga", "Ga", "Au", "Au", "Au", "Au", "Au", "Au", "Au", "Au"], "cartesian_positions_angstrom": [[-0.706, 8.738, -17.941], [-7.044, 6.502, -17.835], [-4.341, 6.688, -17.055], [-4.365, 3.687, -17.459], [-2.408, 10.168, -16.431], [3.663, 5.849, -16.968], [-0.585, 2.653, -16.522], [3.788, 8.745, -16.634], [0.276, 5.527, -16.949], [-2.951, 1.624, -16.728], [-1.904, 7.018, -16.313], [-2.357, 4.501, -16.107], [-6.474, 4.114, -16.167], [-6.347, 8.216, -16.01], [-0.966, 8.762, -14.754], [1.575, 7.671, -17.197], [-4.034, 8.58, -14.844], [0.16, 4.194, -14.585], [-4.465, 4.341, -14.627], [-8.194, 4.298, -14.336], [-0.032, 10.786, -13.059], [-0.015, 6.578, -13.124], [-4.31, 6.514, -13.0], [-4.306, 10.72, -12.969], [0.035, 2.138, -12.837], [-2.086, 6.459, -11.514], [-2.14, 10.814, -11.432], [2.091, 6.55, -11.528], [-2.239, 2.126, -11.435], [-6.411, 6.51, -11.37], [-2.162, 4.315, -9.958], [-2.152, 8.622, -9.954], [2.149, 8.64, -9.919], [-6.462, 4.323, -9.907], [2.164, 4.39, -9.955], [-4.301, 4.325, -8.384], [0.006, 0.006, -8.396], [0.001, 4.321, -8.416], [-4.315, 8.664, -8.418], [-0.016, 8.639, -8.392], [0.002, 10.804, -6.878], [-4.322, 6.501, -6.89], [-4.321, 10.814, -6.882], [0.002, 2.168, -6.884], [-0.004, 6.475, -6.882], [2.162, 6.486, -5.35], [-2.162, 2.162, -5.35], [-2.162, 6.486, -5.35], [-2.162, 10.809, -5.35], [-6.486, 6.486, -5.35], [2.162, 8.647, -3.822], [-2.162, 4.324, -3.822], [-2.162, 8.647, -3.822], [-6.486, 4.324, -3.822], [-6.486, 8.647, -3.822], [-4.324, 8.647, -2.293], [0.0, 0.0, -2.293], [0.0, 4.324, -2.293], [0.0, 8.647, -2.293], [-4.324, 4.324, -2.293], [-4.324, 10.809, -0.764], [0.0, 2.162, -0.764], [0.0, 6.486, -0.764], [0.0, 10.809, -0.764], [-4.324, 6.486, -0.764], [-2.162, 6.486, 0.764], [-2.162, 10.809, 0.764], [-6.486, 6.486, 0.764], [2.162, 6.486, 0.764], [-2.162, 2.162, 0.764], [-2.162, 8.647, 2.293], [-6.486, 4.324, 2.293], [-6.486, 8.647, 2.293], [2.162, 8.647, 2.293], [-2.162, 4.324, 2.293], [0.0, 4.324, 3.822], [0.0, 8.647, 3.822], [-4.324, 4.324, 3.822], [-4.324, 8.647, 3.822], [-8.647, 4.324, 3.822], [0.0, 6.486, 5.35], [0.0, 10.809, 5.35], [-4.324, 6.486, 5.35], [-4.324, 10.809, 5.35], [0.0, 2.162, 5.35], [-6.489, 6.493, 6.86], [2.163, 6.483, 6.875], [-2.158, 2.158, 6.875], [-2.158, 6.469, 6.872], [-2.167, 10.819, 6.877], [-6.576, 4.348, 8.39], [2.169, 4.316, 8.411], [2.173, 8.64, 8.417], [-2.093, 4.313, 8.416], [-2.172, 8.637, 8.406], [-4.356, 4.354, 9.756], [-0.0, 8.614, 9.893], [-4.329, 8.709, 9.937], [0.07, 4.236, 10.015], [-0.04, 0.085, 10.043], [-4.346, 2.206, 11.283], [-4.268, 6.448, 11.348], [-4.468, 10.832, 11.492], [0.123, 6.481, 11.515], [-0.069, 2.193, 11.669], [-2.185, 10.595, 12.846], [-2.085, 5.786, 12.931], [-6.292, 6.026, 13.092], [-2.436, 3.14, 13.108], [1.311, 6.594, 14.1], [-1.806, 8.366, 13.901], [1.327, 9.178, 14.419], [-4.281, 4.496, 14.238], [-4.773, 11.013, 14.432], [-6.565, 3.566, 14.8], [0.807, 2.266, 14.999], [-6.257, 8.655, 14.754], [-0.324, 4.666, 15.134], [-0.856, 10.128, 15.59], [-3.859, 8.603, 15.482], [-1.844, 2.553, 15.533], [-2.646, 6.218, 15.473], [-0.479, 0.309, 16.059], [-5.444, 6.063, 15.978], [-0.092, 7.478, 16.207], [-2.244, 4.28, 17.406], [-5.572, 3.179, 17.568], [1.155, 5.331, 17.644], [-4.362, 10.741, 17.319], [1.13, 10.102, 17.474], [-2.227, 8.862, 17.597], [0.676, 2.507, 17.659], [-5.091, 8.038, 17.947], [2.117, 7.705, 17.927], [-1.074, 6.519, 18.405], [-7.719, 4.325, 18.359], [-4.497, 5.426, 18.334], [-1.648, 2.714, 19.376], [-0.683, 10.359, 19.658], [1.5, 3.935, 19.798], [-3.813, 9.362, 19.809], [-4.786, 11.709, 20.208], [0.693, 6.317, 20.502], [-6.002, 3.973, 20.461], [-2.489, 5.08, 20.087], [1.55, 9.087, 20.067], [-1.63, 8.077, 20.419], [0.462, 1.643, 20.388], [-5.076, 6.743, 20.518]]}, "structure_relaxed_in_r2scan": {"lattice_angstrom": [[4.324, 8.647, 0.0], [-8.647, 4.324, 0.0], [1.331, 2.832, 39.617]], "species": ["Au", "Au", "Au", "Ga", "Ga", "Au", "Ga", "Au", "Au", "Au", "Ga", "Au", "Au", "Ga", "Au", "Ga", "Au", "Au", "Ga", "Ga", "Te", "Te", "Te", "Te", "Te", "Zn", "Zn", "Zn", "Zn", "Zn", "Te", "Te", "Te", "Te", "Te", "Zn", "Zn", "Zn", "Zn", "Zn", "Te", "Te", "Te", "Te", "Te", "Zn", "Zn", "Zn", "Zn", "Zn", "Te", "Te", "Te", "Te", "Te", "Zn", "Zn", "Zn", "Zn", "Zn", "Te", "Te", "Te", "Te", "Te", "Zn", "Zn", "Zn", "Zn", "Zn", "Te", "Te", "Te", "Te", "Te", "Zn", "Zn", "Zn", "Zn", "Zn", "Te", "Te", "Te", "Te", "Te", "Zn", "Zn", "Zn", "Zn", "Zn", "Te", "Te", "Te", "Te", "Te", "Zn", "Zn", "Zn", "Zn", "Zn", "Te", "Te", "Te", "Te", "Te", "Ga", "Ga", "Au", "Au", "Ga", "Au", "Au", "Ga", "Au", "Au", "Ga", "Au", "Au", "Ga", "Ga", "Ga", "Au", "Au", "Au", "Au", "Au", "Au", "Au", "Au", "Au", "Au", "Au", "Au", "Ga", "Ga", "Ga", "Ga", "Ga", "Ga", "Ga", "Ga", "Au", "Au", "Au", "Au", "Au", "Au", "Au", "Au"], "cartesian_positions_angstrom": [[-0.709, 8.716, -17.914], [-7.03, 6.516, -17.867], [-4.337, 6.636, -17.078], [-4.356, 3.716, -17.467], [-2.433, 10.155, -16.471], [3.628, 5.841, -16.973], [-0.569, 2.667, -16.542], [3.781, 8.746, -16.605], [0.309, 5.514, -16.898], [-2.933, 1.639, -16.83], [-1.923, 7.032, -16.291], [-2.35, 4.504, -16.086], [-6.466, 4.109, -16.163], [-6.349, 8.177, -15.985], [-0.994, 8.78, -14.73], [1.587, 7.66, -17.228], [-4.001, 8.565, -14.893], [0.146, 4.179, -14.558], [-4.467, 4.34, -14.605], [-8.146, 4.282, -14.319], [-0.036, 10.791, -13.049], [-0.008, 6.583, -13.129], [-4.315, 6.521, -13.011], [-4.327, 10.715, -12.962], [0.017, 2.117, -12.837], [-2.078, 6.468, -11.53], [-2.147, 10.818, -11.444], [2.083, 6.563, -11.521], [-2.252, 2.128, -11.43], [-6.413, 6.511, -11.382], [-2.163, 4.327, -9.963], [-2.156, 8.629, -9.953], [2.148, 8.644, -9.9], [-6.466, 4.324, -9.906], [2.16, 4.389, -9.952], [-4.299, 4.329, -8.393], [0.006, 0.01, -8.397], [-0.001, 4.32, -8.424], [-4.317, 8.664, -8.425], [-0.025, 8.639, -8.392], [0.002, 10.808, -6.876], [-4.324, 6.501, -6.884], [-4.321, 10.815, -6.88], [0.0, 2.172, -6.879], [-0.004, 6.474, -6.876], [2.162, 6.486, -5.35], [-2.162, 2.162, -5.35], [-2.162, 6.486, -5.35], [-2.162, 10.809, -5.35], [-6.486, 6.486, -5.35], [2.162, 8.647, -3.822], [-2.162, 4.324, -3.822], [-2.162, 8.647, -3.822], [-6.486, 4.324, -3.822], [-6.486, 8.647, -3.822], [-4.324, 8.647, -2.293], [0.0, 0.0, -2.293], [0.0, 4.324, -2.293], [0.0, 8.647, -2.293], [-4.324, 4.324, -2.293], [-4.324, 10.809, -0.764], [0.0, 2.162, -0.764], [0.0, 6.486, -0.764], [0.0, 10.809, -0.764], [-4.324, 6.486, -0.764], [-2.162, 6.486, 0.764], [-2.162, 10.809, 0.764], [-6.486, 6.486, 0.764], [2.162, 6.486, 0.764], [-2.162, 2.162, 0.764], [-2.162, 8.647, 2.293], [-6.486, 4.324, 2.293], [-6.486, 8.647, 2.293], [2.162, 8.647, 2.293], [-2.162, 4.324, 2.293], [0.0, 4.324, 3.822], [0.0, 8.647, 3.822], [-4.324, 4.324, 3.822], [-4.324, 8.647, 3.822], [-8.647, 4.324, 3.822], [0.0, 6.486, 5.35], [0.0, 10.809, 5.35], [-4.324, 6.486, 5.35], [-4.324, 10.809, 5.35], [0.0, 2.162, 5.35], [-6.489, 6.494, 6.861], [2.163, 6.486, 6.883], [-2.16, 2.16, 6.884], [-2.158, 6.459, 6.881], [-2.166, 10.811, 6.884], [-6.567, 4.349, 8.375], [2.175, 4.314, 8.401], [2.174, 8.643, 8.415], [-2.098, 4.307, 8.42], [-2.167, 8.629, 8.398], [-4.365, 4.351, 9.775], [-0.002, 8.602, 9.909], [-4.319, 8.684, 9.939], [0.083, 4.215, 10.007], [-0.023, 0.069, 10.03], [-4.371, 2.202, 11.29], [-4.278, 6.437, 11.378], [-4.458, 10.818, 11.473], [0.132, 6.447, 11.487], [-0.06, 2.166, 11.645], [-2.207, 10.572, 12.842], [-2.076, 5.803, 12.94], [-6.34, 6.114, 13.116], [-2.415, 3.103, 13.116], [1.31, 6.598, 14.091], [-1.801, 8.379, 13.932], [1.347, 9.164, 14.42], [-4.206, 4.469, 14.3], [-4.754, 10.985, 14.456], [-6.543, 3.583, 14.793], [0.798, 2.324, 15.065], [-6.263, 8.649, 14.679], [-0.352, 4.698, 15.087], [-0.788, 10.149, 15.594], [-3.889, 8.631, 15.508], [-1.825, 2.532, 15.544], [-2.644, 6.256, 15.534], [-0.445, 0.292, 16.04], [-5.432, 6.075, 15.951], [-0.083, 7.468, 16.191], [-2.214, 4.255, 17.426], [-5.537, 3.176, 17.588], [1.12, 5.317, 17.617], [-4.39, 10.732, 17.375], [1.162, 10.128, 17.534], [-2.211, 8.898, 17.558], [0.642, 2.483, 17.686], [-5.135, 8.018, 17.959], [2.085, 7.727, 17.869], [-1.114, 6.52, 18.377], [-7.686, 4.306, 18.377], [-4.536, 5.443, 18.342], [-1.669, 2.714, 19.452], [-0.664, 10.368, 19.687], [1.481, 3.951, 19.787], [-3.818, 9.397, 19.758], [-4.781, 11.721, 20.221], [0.654, 6.312, 20.516], [-5.97, 4.023, 20.472], [-2.523, 5.102, 20.083], [1.545, 9.022, 20.096], [-1.649, 8.09, 20.379], [0.481, 1.643, 20.402], [-5.067, 6.808, 20.544]]}}], "notes_on_the_results": {"notes": ["in cell 1 the two interfaces together are rich in the semiconductor's anions, as the search could choose among a face's endings and add atoms; a real contact with fewer to draw on could have another barrier", "the chemical potentials given are in the middle of the range that the two crystals allow; the search could add or remove atoms at those, as if from a reservoir, and the interface energy includes what that gained; had the two crystals been their only source, with pure elements left over, the same cells would give about 0.7 J/m², or less if those elements reacted in turn", "the learned potential has this contact's own cell up to 4% from r²SCAN's, so its choice of cells, and the strain energy that the interface energy rests on, are less sure", "the calculated gap is 0.2 to 0.4 eV narrower than the measured one"]}, "run_times": ["structure search with the learned potential PET-MAD (149 atoms): 627 s on 16 vCPUs (Intel Xeon).", "r²SCAN relaxation in our DFT code (149 atoms): 295 s on 16 vCPUs (Intel Xeon).", "r²SCAN single point in our DFT code (149 atoms): 483 s on 60 vCPUs (AMD EPYC)."]}